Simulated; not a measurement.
{"formula": "Li2RuBr6", "space_group": "P-31m", "property": "a calculation that gave no result", "of": {"calculation": "an absorption spectrum", "settings": {"gap": "HSE06", "wavelength": 589, "thickness": 500}}, "method": {"name": "an absorption spectrum, for the crystal as relaxed in r²SCAN+rVV10", "program": "dft"}, "notes": ["The remaining notes are on the crystal's structure and ground state.", "Without a U, the gap in r²SCAN+rVV10 of a compound with moments on an open d shell can be several times too narrow.", "r²SCAN+rVV10 can choose the wrong magnetic order, or give one to a crystal that really has none."], "caution": "The crystal's structure or ground state is in some doubt; see the notes after the results.", "structure": {"cell": {"a": 6.502, "c": 6.132}, "sites": [["Li", "2c", "1/3", "2/3", 0], ["Ru", "1a", 0, 0, 0], ["Br", "6k", 0.3124, 0, 0.237]], "relaxed_in": "r²SCAN+rVV10", "starting_structure": "a calculated one, made by putting other elements into a structure from the Materials Project or the Crystallography Open Database and relaxing it with the learned potential PET-OMat"}, "ground_state": {"method": "r²SCAN+rVV10", "program": "dft", "energy_above_hull_meV_per_atom": 0, "magnetic_order": "antiferromagnetic"}, "notes_on_the_results": {"notes": ["It stopped with an error.", "The remaining notes are on the crystal's structure and ground state.", "In its magnetic order, a distortion strains the crystal by up to 0.5% and shifts atoms by up to 0.01 Å, which is averaged out in the structure that is given.", "The ground state leaves out spin–orbit coupling, which is strong on Ru, and can change or remove the moments, and with them the order and any gap."]}, "run_times": {"this_calculation": ["r²SCAN+rVV10 single point with independent-particle optics, stopped by an error, 3 runs (18 atoms, 96 k-points, 92 empty bands, spin-polarised): 1.9 to 5.3 min each on 16 vCPUs (Intel Xeon), summing to 9.6 min.", "r²SCAN+rVV10 single point with independent-particle optics (18 atoms, 96 k-points, 1 k-point for the optics, 33 empty bands, spin-polarised): 91 s on 16 vCPUs (Intel Xeon).", "Together these used 3.0 vCPU-hours."]}}